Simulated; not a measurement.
{"property": "core-level binding energies and their shifts (XPS)", "surface": "hydroxylated wurtzite ZnO(0001), with 5.6 bridging OH per nm²", "species": "What this step leaves on the surface.", "step": "First ligand exchange, on hydroxylated wurtzite ZnO(0001), with 5.6 bridging OH per nm²: InMe₃ binds at O–H and loses Me as CH₄", "equation": "O–H* + InMe₃ → O–InMe₂* + CH₄", "notation": "A star marks what is bound to the surface. Me is methyl.", "molecules": ["InMe₃, trimethylindium (TMIn)", "CH₄, methane"], "structure_from": "r²SCAN+rVV10 in our DFT code relaxed it, after a search with a learned potential. In that functional the step's energy is -2.04 eV, where a negative one is downhill. That doesn't show that the step occurs, and the product may have lower forms.", "series": ["Core levels after a step on several surfaces: InMe₃ binds at X–H and loses Me as CH₄, changing the surface", "Core levels after a step on hydroxylated wurtzite ZnO(0001), with 5.6 bridging OH per nm²: MMe₃ binds at O–H and loses Me as CH₄, changing the central atom M"], "slab": "The slab was cut from the bulk crystal, with 4 bilayers, of which the lowest 2 are held. It has one OH for every two top Zn, at places that were sought with the learned potential PET-MAD and ranked in r²SCAN+rVV10. Its back has H on half of the O, which fills its bands. Here its cell has 54 O, 48 Zn, 17 H, In and 2 C in all, on 1.08 nm², which makes 0.92 of the added species per nm². The slab is undoped, so the field of the crystal's spontaneous polarisation isn't screened by carriers.", "definition": "A binding energy is the energy that takes one electron out of that atom's core shell, with the other electrons relaxed and the nuclei held, as in the main line of an X-ray photoelectron spectrum (XPS). It counts from the clean face's vacuum level, with the substrate's own lines held where they are on the clean face, as spectra are aligned in practice. A measured spectrum counts from the sample's Fermi level, and so lies several eV lower, so it's the distances between the lines here, the substrate's included, that compare with one. A shift is this line less the other, so that a positive one is a higher binding energy. Its initial-state part is the change in the depth of the shell's Kohn–Sham level without a hole, and its final-state part is the rest, which is negative where the hole is better screened. Satellites, multiplets and vibrations are left out.", "method": "Plane-wave PAW DFT in VASP 6.6.1, in r²SCAN, HSE06 and PBEsol, all on that one structure, with a cutoff of 450 eV, real-space projectors, Gaussian smearing of 0.05 eV, the Γ point, and the Coulomb kernel cut off across the vacuum. The PAW files are O, Zn, H, In_d and C. Each energy is the difference of two self-consistent total energies, with and without the hole (ΔSCF). The hole is spherical and has no spin, and the rest of the core is frozen. The runs have no spin. The electron leaves the slab. Our own classical correction turns the thin slab, with a hole in every cell, into a thick solid with one hole. It treats the hole as a charge in a layered dielectric (after Komsa and Pasquarello, Phys. Rev. Lett. 110, 095505, 2013), whose permittivity is the slab's own answer to a field in r²SCAN. With a hole the bands' fillings are held, with few or no empty bands, so VASP's warnings of too few bands and of their order are expected. The energy is minimised until a step gains under 3 meV, or for at most 16 steps (twice, if those still gain over 30), in PBEsol from the ground state's orbitals, and then in each other functional from the last one's. That aims at the state which grows out of the ground state, though where the hole pulls an empty level down, electrons can drift into it. Charges are Bader's, from critic2, and count the hole's own. They're only a rough guide to a shift, since a hole makes its atom's basin swell, and the border between two atoms of one element moves easily. So a species' gain of Bader electrons overstates what the hole draws from the slab, most of all where its atom is bonded to the surface. A bond here is a distance within about 0.4 Å of the sum of two covalent radii.", "scale": "The calculation gives only differences, so each functional is made to match one measured line of each element, which no shift depends on: In 3d5/2 at 443.9 eV from the Fermi level in indium (as given by the X-Ray Data Booklet), with HSE06 made to match r²SCAN on InMe3 gas instead; C 1s at 290.84 eV in CH4 gas (as given by Wang and Chong, 2025); O 1s at 539.9 eV in H2O gas (as given by Ozaki et al., 2016); Zn 2p3/2 at 1021.8 eV from the Fermi level in zinc (as given by the X-Ray Data Booklet), with HSE06 made to match r²SCAN on ZnMe2 gas instead. ", "known_errors": "Our lab check was on OH, water and small molecules on oxides, half of them on TiO₂. r²SCAN missed 14 measured shifts between two lines of one element in one sample by 0.30 eV on average, or 11% of their mean size (HSE06 by 0.31 eV and PBEsol by 0.29 eV), and by 1.1 at most, and had the right sign in 14 of the 14 of 0.2 eV or more. It missed 4 distances between lines of unlike elements by 0.34 eV on average, or 0.16% (HSE06 by 0.26 eV and PBEsol by 0.53 eV), and by 0.5 at most. That met our own marks. It had no case like this one, with such a species on this sort of substrate, so these values' errors may be larger. The scale of In and Zn is set in a metallic crystal, and carries over to other materials less well. On such scales r²SCAN's binding energies of gases were off from measurements by -0.1 to +0.1 eV for Sn, -1.2 to -0.3 eV for Ti, -1.1 to -0.3 eV for Cr, +0.3 to +0.4 eV for Fe and +0.2 to +0.9 eV for Co (at most 0.3%), and no other element was tested. A distance between such a line and another element's has that error too, and shifts between like compounds should be surer. On the molecules by which we chose the PAW files, r²SCAN's shifts differed on average from those of all-electron PySCF, whose whole core relaxes, by 0.04 eV for In (2%; 3 molecules; 0.08 eV in the final-state part alone), 0.05 eV for C (1%; 10 molecules; 0.03 eV in the final-state part alone), 0.03 eV for O (2%; 8 molecules; 0.05 eV in the final-state part alone) and 0.14 eV for Zn (6%; 3 molecules; 0.29 eV in the final-state part alone). In tests on a few insulators and semiconductors, a line moved by 0.03 eV on average and 0.16 at most with the holes twice as far apart, at the same coverage (21 holes, in PBEsol); by 0.03 eV on average and 0.10 at most with a thicker slab (9 holes, in PBEsol); by 0.01 eV on average and 0.08 at most with a finer k-mesh (15 holes, in PBEsol); by 0.03 eV on average and 0.13 at most with a cutoff of 600 eV and exact projectors (9 holes, in r²SCAN). Between our thin slabs of one compound, the distance of the substrate's own lines from each other varies by up to about 0.4 eV (0.7 in SrTiO₃). No shift of a surface species from a free molecule was checked against measurements, and such a one also has the error of the face's vacuum level. The lines are for this coverage, and include the field of the species in the other cells. In three PBEsol tests outside metals, a quarter of the coverage moved a line by 0.14 to 0.37 eV, or 14 to 27% of the species' change to the vacuum level. A line also depends on its structure: bonds 0.02 Å shorter moved one molecule's Hf 4f by 0.22 eV.", "substrate": {"about": "Its own lines are of a hole on one atom near the clean slab's middle, which is only 5 Å under its outermost atoms, moved by their initial-state shifts to the mean of that element's atoms there.", "doubt": "This polar slab has a field of its own, which tilted the inner levels by about 0.14 eV a bilayer in a PBEsol test of one ending. That lowers the top's lines against the substrate's own by roughly 0.2 eV, which isn't taken out, and can be most of a shift.", "binding_energy_eV": {"Zn 2p3/2": {"r²SCAN": 1024.07, "HSE06": 1024.06, "PBEsol": 1024.09}, "O 1s": {"r²SCAN": 533.28, "HSE06": 533.11, "PBEsol": 533.52}}, "standard_deviation_of_those_atoms'_levels_in_r²SCAN_eV": {"Zn": 0.13, "O": 0.07}, "electronic_permittivity_in_the_slab's_middle_in_r²SCAN": 4.7, "change_of_the_vacuum_level_from_the_clean_face's_in_r²SCAN_eV": 1.02}, "lines": [{"line": "In 3d5/2", "atom": "In1", "which_is": "In in C2H6In, bonded to 2 C, and to 2 O of the surface", "atoms_like_it_with_itself": 1, "bond_lengths_ang": {"C": [2.16, 2.17], "surface O": [2.12, 2.18]}, "height_over_the_clean_face's_outermost_heavy_atom_ang": 1.6, "binding_energy_eV": {"r²SCAN": 447.34, "HSE06": 447.36, "PBEsol": 447.33}, "shifts": [{"from": "free InMe3's In bonded to 3 C", "eV": {"r²SCAN": -3.15, "HSE06": -3.14, "PBEsol": -3.17}, "initial-state_part_in_r²SCAN_eV": -1.94, "final-state_part_in_r²SCAN_eV": -1.21}], "in_r²SCAN": {"bader_charge_without_and_with_the_hole_e": [1.44, 1.83], "species'_gain_of_bader_electrons_with_the_hole": 0.25, "correction_for_the_hole's_images_already_included_eV": 3.31}}, {"line": "C 1s", "atom": "C2", "which_is": "C in C2H6In, bonded to 3 H and In", "atoms_like_it_with_itself": 2, "bond_lengths_ang": {"H": [1.09, 1.09, 1.09], "In": [2.16]}, "height_over_the_clean_face's_outermost_heavy_atom_ang": 2.6, "binding_energy_eV": {"r²SCAN": 287.1, "HSE06": 287.18, "PBEsol": 287.18}, "shifts": [{"from": "free InMe3's C bonded to 3 H and In", "eV": {"r²SCAN": -2.25, "HSE06": -2.21, "PBEsol": -2.29}, "initial-state_part_in_r²SCAN_eV": -1.19, "final-state_part_in_r²SCAN_eV": -1.06}], "in_r²SCAN": {"bader_charge_without_and_with_the_hole_e": [-0.35, -1.17], "species'_gain_of_bader_electrons_with_the_hole": 0.16, "correction_for_the_hole's_images_already_included_eV": 3.48}}, {"line": "O 1s", "atom": "O3", "which_is": "surface O bonded to H and Zn, and to In of the species", "atoms_like_it_with_itself": 1, "bond_lengths_ang": {"H": [0.97], "Zn": [1.96], "species In": [2.18]}, "hydrogen_bonds": ["donated to O, 2.06 Å from the H"], "height_over_the_clean_face's_outermost_heavy_atom_ang": 0.5, "binding_energy_eV": {"r²SCAN": 534.09, "HSE06": 534.02, "PBEsol": 534.12}, "shifts": [{"from": "the substrate's own line", "eV": {"r²SCAN": 0.81, "HSE06": 0.91, "PBEsol": 0.6}, "initial-state_part_in_r²SCAN_eV": -0.18, "final-state_part_in_r²SCAN_eV": 0.99}], "in_r²SCAN": {"bader_charge_without_and_with_the_hole_e": [-1.35, -0.85], "correction_for_the_hole's_images_already_included_eV": 3.11}}, {"line": "Zn 2p3/2", "atom": "Zn4", "which_is": "surface Zn bonded to 4 O", "atoms_like_it_with_itself": 3, "bond_lengths_ang": {"O": [1.96, 2.01, 2.02, 2.06]}, "height_over_the_clean_face's_outermost_heavy_atom_ang": -1.2, "binding_energy_eV": {"r²SCAN": 1024.66, "HSE06": 1024.75, "PBEsol": 1024.59}, "shifts": [{"from": "the substrate's own line", "eV": {"r²SCAN": 0.59, "HSE06": 0.69, "PBEsol": 0.5}, "initial-state_part_in_r²SCAN_eV": 0.37, "final-state_part_in_r²SCAN_eV": 0.22}], "in_r²SCAN": {"bader_charge_without_and_with_the_hole_e": [1.29, 1.85], "range_of_the_like_atoms'_initial-state_shifts_from_this_one_eV": [-0.18, 0.11], "correction_for_the_hole's_images_already_included_eV": 2.87}}, {"line": "O 1s", "atom": "O5", "which_is": "surface O bonded to 3 Zn, and to In of the species", "atoms_like_it_with_itself": 1, "bond_lengths_ang": {"Zn": [2.03, 2.04, 2.18], "species In": [2.12]}, "height_over_the_clean_face's_outermost_heavy_atom_ang": -0.1, "binding_energy_eV": {"r²SCAN": 532.39, "HSE06": 532.27, "PBEsol": 532.66}, "shifts": [{"from": "the substrate's own line", "eV": {"r²SCAN": -0.89, "HSE06": -0.84, "PBEsol": -0.87}, "initial-state_part_in_r²SCAN_eV": -0.75, "final-state_part_in_r²SCAN_eV": -0.14}], "in_r²SCAN": {"bader_charge_without_and_with_the_hole_e": [-1.27, -0.82], "correction_for_the_hole's_images_already_included_eV": 3.04}}, {"line": "O 1s", "atom": "O6", "which_is": "surface O bonded to H and 2 Zn", "atoms_like_it_with_itself": 1, "bond_lengths_ang": {"H": [0.96], "Zn": [2.06, 2.08]}, "hydrogen_bonds": ["accepted from O, 2.06 Å from the H"], "height_over_the_clean_face's_outermost_heavy_atom_ang": 0.2, "binding_energy_eV": {"r²SCAN": 534.47, "HSE06": 534.42, "PBEsol": 534.55}, "shifts": [{"from": "the substrate's own line", "eV": {"r²SCAN": 1.2, "HSE06": 1.3, "PBEsol": 1.02}, "initial-state_part_in_r²SCAN_eV": 0.16, "final-state_part_in_r²SCAN_eV": 1.04}], "in_r²SCAN": {"bader_charge_without_and_with_the_hole_e": [-1.3, -0.81], "correction_for_the_hole's_images_already_included_eV": 3.0}}], "agreement_of_the_functionals": {"shifts_whose_sign_they_agree_on": 6, "shifts_whose_sign_they_disagree_on": 0, "their_mean_span": "0.15 eV, or 10% of the shifts' mean size"}, "clean_face's_top_atoms'_binding_energies_in_r²SCAN_eV": ["O bonded to H and 3 Zn, 0.0 Å deep: 534.63", "Zn bonded to 5 O, 1.1 Å deep: 1024.53", "Zn bonded to 4 O, 1.4 Å deep: 1024.38", "O bonded to 4 Zn, 1.7 Å deep: 533.29", "O bonded to 4 Zn, 2.1 Å deep: 533.06"], "structure": {"about": "In Å, with z along the outward normal. The atoms with lines are numbered, and the rest of the species and the slab's nearest atoms follow.", "cell_ang": [[11.174, 0.0, 0.0], [-5.587, 9.677, 0.0], [0.0, 0.0, 25.0]], "atoms": ["In1 0.00 0.00 0.00", "C2 1.80 -0.68 0.99", "O3 -0.61 -1.78 -1.10", "Zn4 1.55 -3.65 -2.88", "O5 0.65 1.12 -1.68", "O6 0.34 -4.51 -1.46", "C -1.93 0.89 0.44", "H -2.48 0.31 1.18", "H -2.51 0.90 -0.49", "H -1.82 1.92 0.79", "H 2.33 0.15 1.46", "H 1.58 -1.44 1.75", "H 2.45 -1.13 0.23", "H 0.65 -5.12 -0.78", "H -0.26 -2.64 -0.84", "O -0.20 -3.48 -3.74", "Zn -1.14 -1.93 -2.98", "O 2.65 -5.27 -3.35", "O 2.58 -1.95 -3.26", "Zn 1.60 -0.20 -2.90", "Zn -0.91 1.20 -2.99", "Zn -1.01 -5.07 -2.94", "Zn 1.52 2.84 -2.69", "H 0.63 -8.32 -0.72", "O -0.16 -0.44 -3.76", "O 0.65 -8.33 -1.68", "O 2.75 1.36 -3.44", "O -0.19 2.86 -3.72", "O 2.75 -8.54 -3.43", "Zn 1.53 -10.08 -2.78", "O -0.13 -6.68 -3.66", "Zn 2.65 -5.21 -5.40", "Zn 1.67 -6.96 -2.95", "Zn 2.63 -1.96 -5.35", "O 1.75 -3.58 -6.08", "Zn -0.18 -3.55 -5.65", "O 0.54 4.46 -1.63"]}, "run_times": ["the ground state of a slab in VASP, in PBEsol and then r²SCAN and then HSE06, with its answer to a field (122 atoms): 2,590 s on 16 vCPUs (AMD EPYC).", "a core hole of a slab in VASP, in PBEsol and then r²SCAN and then HSE06, 6 runs (122 atoms): 1,337 to 2,044 s each on 16 vCPUs (AMD EPYC, Intel Xeon)."]}